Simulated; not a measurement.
{"formula": "PbCrO4", "space_group": "P2_1/c", "property": "the elastic constants, and the bulk, shear and Young's moduli", "method": {"name": "small strains, starting from the crystal as relaxed in vdW-DF2", "program": "VASP 6.6.1", "run_in": "vdW-DF2", "as_run": ["VASP strained the relaxed crystal, in vdW-DF2."], "in_general": "The cell is strained slightly along each independent direction, its atoms are relaxed, and the elastic constants are read from the stresses, in the ground state's own method and magnetic order. The moduli are Hill's means for a dense polycrystal at 0 K. They say how a perfect crystal gives at first, and nothing of when it yields or breaks. Our DFT code, VASP or ABINIT gives the forces and stresses, and our own scripts fit the constants to them. Outside our DFT code they also relax the atoms, and they correct VASP's stress for its cutoff."}, "notes": ["VASP strained the relaxed crystal, in vdW-DF2."], "structure": {"cell": {"a": 7.054, "b": 7.657, "c": 8.956, "beta": 127.24}, "sites": [["Pb", "4e", 0.1811, 0.1399, 0.2766], ["Cr", "4e", 0.3181, 0.6627, 0.2021], ["O", "4e", 0.145, 0.6571, 0.6233], ["O", "4e", 0.1885, 0.511, 0.2488], ["O", "4e", 0.3458, 0.5939, 0.0372], ["O", "4e", 0.4053, 0.2085, 0.1104]], "relaxed_in": "vdW-DF2", "starting_structure": "a measured one from the Crystallography Open Database"}, "values": {"bulk_modulus_in_GPa": 43, "shear_modulus_in_GPa": 19, "Young's_modulus_in_GPa": 49}, "notes_on_the_results": {"notes": ["Elastic constants in GPa (atoms relaxed under strains of about 1%, x along a and y in the plane of a and b): C₁₁ = 92.0, C₁₂ = 19.0, C₁₃ = 26.1, C₂₂ = 72.4, C₂₃ = 33.1, C₃₃ = 69.9, C₄₄ = 23.4, C₅₅ = 11.1, C₆₆ = 15.2, C₁₅ = 0.8, C₂₅ = −4.7, C₃₅ = −2.0, C₄₆ = −5.6.", "A polycrystal, by Hill's mean: bulk modulus 43.1 GPa, shear modulus 18.6 GPa, Young's modulus 48.8 GPa, Poisson's ratio 0.31."]}, "run_times": {"this_calculation": ["The learned potential PET-OMat, finite-difference Hessian to precondition DFT's relaxation, 9 runs (24 atoms): 9 to 13 s each on 4 vCPUs, summing to 1.7 min.", "VASP, vdW-DF2 relaxation in a fixed cell for the elastic constants, 9 runs (24 atoms, 48 k-points): from 5.8 min (3 steps) to 58 min (12 steps) on 32 vCPUs, summing to 4.5 h.", "Together these used 145 vCPU-hours."]}}